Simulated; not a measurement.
{"step": "CNH* → NH* + C*", "face": "C54-TiSi₂(131)", "about": "Part of a network of reactions for the thermal atomic layer deposition of TiSi2 on itself. The slab was cut from the crystal at rev-vdW-DF2's lattice (a = 4.805, b = 8.267, c = 8.541 Å), and is 7.5 Å thick, with its lowest 50% of atoms held and Si and Ti outermost. In rev-vdW-DF2 its surface energy is 10% above that of the lowest face that was tried, (111), at chemical potentials midway between those of the film's equilibria with its two neighbouring solids. In rev-vdW-DF2's tests of this slab with Cl, CO and an adatom, a finer k-mesh than the energies' moved an energy of adsorption by up to 0.01 eV (0.8%), a wider cell (where the site was the same) by 0.008 eV (0.5%), and more held layers by 0.01 eV (0.7%), where the percentages are of those energies' mean size. By rev-vdW-DF2's static energies this ending would take up more Si even at the film's Si-poor limit, so a lone fragment here binds to a face that would probably be partly covered. The film is taken to be this form of the crystal, though it may grow in another, or be amorphous.", "method": "Plane-wave PAW DFT in our DFT code. rev-vdW-DF2 made the structures and vibrations, from starts that learned potentials proposed, and r²SCAN+rVV10, optB88-vdW and RPBE are single points on those structures. optB88-vdW is close kin to rev-vdW-DF2, so their agreement shows little, and RPBE has no dispersion, so it binds large fragments too weakly. A star marks what is adsorbed. Each fragment is alone in its cell on a clean face, where a film that grows is crowded and rough. Energies are electronic, with no zero-point energy unless they say so. The slab is Ti24Si48, with its lowest 36 atoms held, in a cell of 1.11 nm² by 22.5 Å, with a dipole correction. Its k-mesh is 2×2 shifted for structures and 3×3 shifted for energies, which are extrapolated from a Gaussian smearing of 0.2 eV. Each energy had a search for lower electronic states. rev-vdW-DF2's also tested for a magnet, and the other methods have spin only where it found one. Wavenumbers are with the slab held still, so by the reduced mass the stretch of a bond to one of its atoms is too low, by up to about half where that atom is much the lighter. Reactants and products are each at their lowest found, and apart, from runs that aren't among those timed here. Atoms count as bonded within 1.22 times the sum of their covalent radii plus 0.1 Å, and hollows of different stacking aren't told apart.", "search": "The learned potential PET-MAD began 18 scans and 40 guesses with the bonds half made, and refined the lowest, which it also tried at 24 other places. Another learned potential climbed from 32 copies of the lowest tops. DFT tried 4 of the lowest paths, and a lower one may exist. Moves between sites and conformers are taken to be faster than the step. One calculator jumped between all these structures, which is the likely cause of any warning on its trajectory's energy.", "known_errors": ["Against 15 barriers of small molecules on Ru, Rh, Ir and NiAl, derived from measurements (three are those of functionals that match molecular beams, one of them RPBE), the mean absolute error was 0.41 eV (46% of the mean size) in rev-vdW-DF2, 0.50 (55%) in r²SCAN+rVV10, 0.35 (39%) in optB88-vdW and 0.16 (18%) in RPBE. On average rev-vdW-DF2 put the 7 from the gas 0.56 eV (77%) too low, the 5 splittings on the surface 0.29 eV (31%) too low and the 3 recombinations 0.28 eV (22%) too high. In rev-vdW-DF2, 29 differences between them of over 0.2 eV (0.87 on average) were 58% off, and 86% had the right sign. So rev-vdW-DF2 missed our pass mark (0.2 eV and 25%, with differences under 50% off and 85% right in sign). RPBE met it. Trends between faces are barely tested. No measured case had a halogen, a precursor or a large ligand, or was on Mo or a silicide.", "A random 162 steps were searched again on PET-MAD alone, about three times as hard and from another seed. In rev-vdW-DF2 its top was over 0.1 eV lower (about 14% of a typical barrier) in 24, and that much higher in 11. Only 10 of the lower ones were converged saddles that lead to the products, and those were at most 0.5 eV lower.", "As a test of the program alone, VASP made r²SCAN+rVV10 single points on the same structures for 1099 steps of smaller fragments without spin. Its barriers differed from our DFT code's by a mean 0.004 eV (0.6% of their mean size), and by at most 0.03."], "outcome": "The top is a saddle that was converged on DFT's forces, with a negative curvature along its mode. DFT relaxations from its two sides gave the structures before and after it. Those could stop at 0.05 eV/Å, so either may be a shelf and no true minimum.", "top_above_the_reactants_eV": {"rev-vdW-DF2": 1.24, "r²SCAN+rVV10": 1.31, "optB88-vdW": 1.2, "RPBE": 1.3, "range": "0.11 eV, 9% of their mean size (0.11 eV without RPBE)"}, "reaction_energy_eV": {"rev-vdW-DF2": -0.73, "r²SCAN+rVV10": -0.95, "optB88-vdW": -0.84, "RPBE": -0.66, "range": "0.29 eV, 36% of their mean size (0.22 eV without RPBE)", "signs": "agree"}, "rates": {"about": "By transition-state theory, at kT/h over the highest in free energy of the top and the two sides, with no tunnelling, diffusion or count of equivalent paths. Where two fragments meet, a constant is per site, and is to be multiplied by both coverages. The adsorbate's atoms vibrate harmonically on a rigid slab, with imaginary modes and those under 50 cm⁻¹ raised to that, which understates the entropy of what is loosely bound.", "°C": [200, 300, 400], "forward": {"rev-vdW-DF2_zero_point_change_to_the_top_eV": -0.09, "rev-vdW-DF2_prefactor_over_the_top_at_300_°C_per_s": "1.8e+13", "log10_rate_constant_per_s": {"rev-vdW-DF2": [0.9, 3.1, 4.7], "r²SCAN+rVV10": [0.2, 2.5, 4.2], "optB88-vdW": [1.3, 3.5, 5.0], "RPBE": [0.4, 2.7, 4.3], "range": [1.1, 1.0, 0.8], "range_without_RPBE": [1.1, 1.0, 0.8]}}, "backward": {"rev-vdW-DF2_zero_point_change_to_the_top_eV": -0.06, "rev-vdW-DF2_prefactor_over_the_top_at_300_°C_per_s": "1.2e+13", "log10_rate_constant_per_s": {"rev-vdW-DF2": [-7.4, -3.8, -1.2], "r²SCAN+rVV10": [-10.5, -6.3, -3.4], "optB88-vdW": [-8.1, -4.4, -1.7], "RPBE": [-7.2, -3.6, -1.1], "range": [3.3, 2.7, 2.3], "range_without_RPBE": [3.1, 2.5, 2.2]}}}, "in_rev-vdW-DF2": {"apart": {"CNH*": "C to 2 Si and 2 Ti; N to 2 Ti", "C*": "C to 2 Si and 2 Ti", "NH*": "N to 1 Si and 2 Ti"}, "along_the_path": {"before": {"eV_against_the_top_on_the_structures_mesh": -1.26, "parting_C1–N2_Å": 1.43, "bonded": "C to 2 Si and 2 Ti; N to 2 Ti"}, "top": {"eV_against_the_top_on_the_structures_mesh": 0.0, "parting_C1–N2_Å": 2.17, "bonded": "C to 2 Si and 2 Ti; N to 2 Ti"}, "after": {"eV_against_the_top_on_the_structures_mesh": -1.65, "parting_C1–N2_Å": 3.16, "bonded": "C to 2 Si and 2 Ti; N to 1 Si and 2 Ti"}}, "at_the_top": {"bonds_to_the_slab_Å": {"C1–Si(s)": [1.85, 1.85], "C1–Ti(s)": [2.09, 2.36], "N2–Ti(s)": [1.96, 2.08]}, "own_bonds_Å": {"N2–H3": 1.02}, "bader_charge_e": -2.7, "bader_charges_e": {"C1": -1.9, "N2": -1.19, "H3": 0.38}, "work_function_eV": {"clean": 4.38, "with_it": 4.39}, "d_band_centre_of_the_bonded_atoms_when_clean_eV": 1.04, "largest_move_of_a_slab_atom_Å": 0.63, "wavenumbers_cm-1": "437i 198 318 385 436 513 665 734 3414", "structure_Å": "C1 0.00 0.00 0.43; N2 1.50 1.40 1.14; H3 1.26 1.13 2.10; Si(s) -0.13 1.22 -0.95; Ti(s) 2.21 0.18 -0.38; Ti(s) -2.03 -0.17 -0.04; Si(s) 0.54 -1.77 0.43; Ti(s) 1.50 2.98 -0.02"}}, "notes_on_the_results": {"doubts": ["C* moves an atom of the slab by 0.88 Å, so it doesn't simply lie on the face as that was cut."]}, "run_times": ["a search for a fragment's poses with the learned potential PET-MAD (75 atoms): 247 s on 16 vCPUs (Intel Xeon).", "a search for a step's saddles with the learned potential PET-MAD (75 atoms): 306 s on 16 vCPUs (Intel Xeon).", "rev-vdW-DF2 search for a saddle and its ends in our DFT code, with the learned potential PET-MAD choosing the steps, 2 runs (75 atoms): 529 to 722 s each on 16 vCPUs (Intel Xeon).", "rev-vdW-DF2 relaxation of a slab in our DFT code (72 atoms): 31 s on 16 vCPUs (AMD EPYC).", "rev-vdW-DF2 single point on a slab in our DFT code, with a search for lower electronic states, 3 runs (72 to 75 atoms): 17 to 352 s each on 16 vCPUs (AMD EPYC, Intel Xeon).", "r²SCAN+rVV10 single point on a slab in our DFT code, with a search for lower electronic states, 2 runs (72 to 75 atoms): 96 to 97 s each on 16 vCPUs (AMD EPYC, Intel Xeon).", "optB88-vdW single point on a slab in our DFT code, with a search for lower electronic states, 2 runs (72 to 75 atoms): 41 to 46 s each on 16 vCPUs (AMD EPYC).", "RPBE single point on a slab in our DFT code, with a search for lower electronic states, 2 runs (72 to 75 atoms): 38 to 42 s each on 16 vCPUs (Intel Xeon).", "searches for saddles and their ends with a learned potential, and not DFT (75 atoms): 20 s on one shared H100.", "rev-vdW-DF2 force constants of an adsorbate by finite differences in our DFT code (75 atoms): 145 s on 16 vCPUs (AMD EPYC)."]}